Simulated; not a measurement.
{"molecule": "SiMe3(iBu)", "what": "How isobutyltrimethylsilane ionises, takes up an electron and breaks into ions, in the gas", "formula": "C7H18Si", "ligands": {"Me": "methyl", "iBu": "isobutyl"}, "about": "Each species is calculated as one molecule in vacuum, in its lowest form found. Molecules are chosen to fill series, and some have never been made.", "series": ["The ions of Si(iBu)X3, in the gas", "The ions of SiMe3X, in the gas", "Ions by the loss of X from Si(iBu)X3, in the gas", "Ions by the loss of Me from SiMe3X, in the gas", "Ions by the loss of iBu from Si(iBu)X3, in the gas", "Ions by the loss of X from SiMe3X, in the gas"], "method": {"program": "PySCF 2.15.1, with density fitting. Our own code converges most of its orbitals, by direct minimisation, moves the atoms, and does some of its sums in a faster order.", "structures": "Relaxed in ωB97X-D3(BJ) and def2-TZVP (def2-SVP on C and H past 12 atoms), with core potentials beyond Kr, and with diffuse s and p functions for an anion. Differences of its forces gave the harmonic vibrations. Hirshfeld's charges and spins rest on spherical, spin-restricted Hartree–Fock atoms in their ground configurations, with fractional fillings.", "search": "A neutral's shapes, conformers and spins were searched with the learned potential OrbMol-v2, and then with DFT. Each ion was relaxed in its likely spins, first in def2-SVP, from the neutral's structure, from forms that the potential proposed and, with up to 8 atoms, from stretched and bent ones. It's the lowest form that any start reached, even if its bonds changed. Other isomers weren't searched for, and may lie lower. For SiMe2(iBu)⁺, a low form with other bonds that the search had passed over was then tried in ωB97M-V. Whatever its spin, such a further form is given only if, with the shared terms, it's over 0.05 eV below the first in ωB97M-V, and below it in another functional too.", "energies": "Differences of single points on those structures, with all electrons and scalar relativity (X2C), in x2c-TZVPPall with diffuse s, p and d functions (on H, x2c-TZVPall with a diffuse s). Each electronic state is the lowest found in ωB97X-D3(BJ), and the other methods start from it. Open shells are unrestricted, and so is a singlet where that was found to lower it. The main method is ωB97M-V, whose VV10 term is added after convergence, and B2GP-PLYP is a double hybrid. Each species has the spin that is lowest in ωB97M-V, unless all three other functionals put another lower. PBE0, and r²SCAN more so, tend to spread a hole or an extra electron too widely, which makes such ions too stable. An anion counts only if it holds its electron, in ωB97M-V and at its own structure, since the energy of one that doesn't depends on the basis.", "CCSD(T)": "On BHandHLYP's determinant of the same state, in x2c-QZVPPall with diffuse s to f functions (on H, x2c-TZVPPall with diffuse s and p). The empty orbitals are cut to the natural ones with fillings over about 10⁻⁴, and MP2 adds the rest. The valence is correlated, with the outer core of groups 1 to 12 and the filled d shell of groups 13 and 14. It isn't extrapolated to a complete basis.", "shared_terms": "Every method's value includes the same spin–orbit shift, from two-component X2C with Boettger's screening, in a split-valence basis, with 30% exact and 70% non-collinear Slater exchange, whose spin part is scaled where a transition metal's spin would otherwise change. In tests that scaling itself lowered a state by up to 0.14 eV (2% of an ionisation energy), and which states had it isn't recorded. The shift can also miss much of a degenerate level's lowering, which matters most in small radicals of heavy metals. Adiabatic values and thresholds are for 0 K, with the same unscaled zero-point energies. Vertical ones have none. An affinity is positive where the anion lies below the neutral.", "neutrals_whose_search_was_refined_in_PBE0-D3(BJ)_in_dft": ["SiMe3(iBu)", "CH3", "SiMe3", "iBu"]}, "checks_against_measurements": ["On 58 measured vertical ionisation energies of main-group molecules (all closed-shell, and mostly halides, hydrides and organics), ωB97M-V is off by a mean of 0.14 eV (1.3%), which passes the limit of 3% that was set beforehand, as do its trends. It had no case like this one, so this counts as unchecked.", "On 34 measured adiabatic ionisation energies of main-group molecules (mostly small hydrides, halides and alkyls, and none of Ga, In, Sn or Zn), ωB97M-V is off by a mean of 0.16 eV (1.6%), which passes the limit of 3% that was set beforehand, as do its trends. It had no case like this one, so this counts as unchecked.", "On 16 measured thresholds of dissociative ionisation (of halomethanes, three hydrides and three carbonyls), ωB97M-V is off by a mean of 0.25 eV (2.1%), which passes the limit of 3% that was set beforehand, as do its trends. It had no case like this one, so this counts as unchecked.", "Vertical affinities and the other thresholds have no check of their own."], "check_of_the_search": "120 of these molecules, of up to 25 atoms, were drawn at random and calculated again from other starts, with twice the search. Of 63 main-group ones, 59 kept their ionisation energies and adiabatic affinity within 0.05 eV (about 0.5% of an ionisation energy), and in 1 a value changed by over 0.2 eV or only one search found the ion. Of 57 with a transition metal, 54 kept their ionisation energies and adiabatic affinity within 0.05 eV (about 0.5% of an ionisation energy), and in none a value changed by over 0.2 eV or only one search found the ion.", "check_in_a_second_code": "Psi4 1.11 repeated ωB97M-V's single points for 56 small molecules drawn at random, from its own first guess and with no search for the electronic state. Of 99 adiabatic ionisation energies and affinities, 88 agree within 0.02 eV (about 0.2% of an ionisation energy, or 1% of an affinity), and 9 differ by over 0.1 eV. In 8 of those Psi4's total energies are the higher, as they would be if it stopped in a higher state. The median difference is 0.3 meV. ", "ionisation": {"vertical_ionisation_energy": {"eV": {"ωB97M-V": 9.77, "PBE0-D3(BJ)": 9.48, "r²SCAN-D4": 9.28, "B2GP-PLYP-D3(BJ)": 9.73, "CCSD(T)": 9.89}, "agreement": "They agree on its sign, and span 0.61 eV (6% of ωB97M-V's).", "of_which_eV": {"spin–orbit": 0.0}}, "adiabatic_ionisation_energy": {"eV": {"ωB97M-V": 8.73, "PBE0-D3(BJ)": 8.55, "r²SCAN-D4": 8.43, "B2GP-PLYP-D3(BJ)": 8.7, "CCSD(T)": 8.85}, "agreement": "They agree on its sign, and span 0.42 eV (5% of ωB97M-V's).", "of_which_eV": {"zero-point": -0.06, "spin–orbit": 0.0}}, "the_ion's_relaxation_from_the_neutral's_structure_in_ωB97M-V_eV": -0.98, "the_orbital_that_is_emptied_in_ωB97M-V": {"percent_on": {"C 2p": 71, "Si 3p": 14, "H 1s": 11}, "rms_radius_Å": 2.1, "without_that_electron_it_is_a": "doublet"}}, "attachment": {"notes": ["At the neutral's structure, SiMe3(iBu)⁻ isn't bound in these calculations, so no vertical affinity is given.", "No form of SiMe3(iBu)⁻ was found that holds its electron and lies less than 1 eV above SiMe3(iBu), in ωB97X-D3(BJ) and without zero-point energy."]}, "breaking": {"a_threshold_is": "The least energy that an electron has to bring, for two parts at rest in their lowest forms. An ion can appear later than that, since no barrier or rate of breaking is calculated, and attachment happens only at the molecule's resonances, which aren't calculated either. A negative threshold means that the step gives out energy. To break a bond into neutrals or an ion pair, an electron usually has to excite the molecule first, which can take several eV more than the energy given. Only the breaks that are listed were calculated, and another, such as one within a ligand or the loss of H2 or HX, may need less.", "breaks": [{"parts": [{"species": "SiMe2(iBu)", "name": "isobutyldimethylsilicon", "spins": {"SiMe2(iBu)": "doublet", "SiMe2(iBu)⁺": "singlet", "SiMe2(iBu)⁻": "singlet"}, "in_ωB97M-V_eV": {"adiabatic ionisation energy": 5.78, "adiabatic electron affinity": 1.02}}, {"species": "CH3", "name": "methyl radical", "spins": {"CH3": "doublet", "CH3⁺": "singlet", "CH3⁻": "singlet"}, "in_ωB97M-V_eV": {"adiabatic ionisation energy": 9.74, "adiabatic electron affinity": 0.05}}], "thresholds": [{"bond dissociation energy at 0 K": "SiMe3(iBu) → SiMe2(iBu) + CH3", "eV": {"ωB97M-V": 4.0, "PBE0-D3(BJ)": 3.75, "r²SCAN-D4": 3.58, "B2GP-PLYP-D3(BJ)": 3.81, "CCSD(T)": 3.9}, "agreement": "They agree on its sign, and span 0.42 eV (10% of ωB97M-V's).", "of_which_eV": {"zero-point": -0.22, "spin–orbit": 0.0}}, {"dissociative ionisation": "e⁻ + SiMe3(iBu) → SiMe2(iBu)⁺ + CH3 + 2 e⁻", "eV": {"ωB97M-V": 9.78, "PBE0-D3(BJ)": 9.7, "r²SCAN-D4": 9.6, "B2GP-PLYP-D3(BJ)": 9.74, "CCSD(T)": 9.91}, "agreement": "They agree on its sign, and span 0.31 eV (3% of ωB97M-V's).", "of_which_eV": {"zero-point": -0.22, "spin–orbit": 0.0}, "dissociation_energy_of_SiMe3(iBu)⁺_into_these_in_ωB97M-V_eV": 1.04}, {"dissociative ionisation": "e⁻ + SiMe3(iBu) → SiMe2(iBu) + CH3⁺ + 2 e⁻", "eV": {"ωB97M-V": 13.73, "PBE0-D3(BJ)": 13.74, "r²SCAN-D4": 13.73, "B2GP-PLYP-D3(BJ)": 13.59, "CCSD(T)": 13.71}, "agreement": "They agree on its sign, and span 0.15 eV (1% of ωB97M-V's).", "of_which_eV": {"zero-point": -0.18, "spin–orbit": 0.0}, "dissociation_energy_of_SiMe3(iBu)⁺_into_these_in_ωB97M-V_eV": 5.0}, {"dissociative attachment": "e⁻ + SiMe3(iBu) → SiMe2(iBu)⁻ + CH3", "eV": {"ωB97M-V": 2.98, "PBE0-D3(BJ)": 2.94, "r²SCAN-D4": 2.79, "B2GP-PLYP-D3(BJ)": 2.95, "CCSD(T)": 2.89}, "agreement": "They agree on its sign, and span 0.19 eV (6% of ωB97M-V's).", "of_which_eV": {"zero-point": -0.29, "spin–orbit": 0.0}}, {"dissociative attachment": "e⁻ + SiMe3(iBu) → SiMe2(iBu) + CH3⁻", "eV": {"ωB97M-V": 3.95, "PBE0-D3(BJ)": 3.82, "r²SCAN-D4": 3.71, "B2GP-PLYP-D3(BJ)": 3.86, "CCSD(T)": 3.85}, "agreement": "They agree on its sign, and span 0.24 eV (6% of ωB97M-V's).", "of_which_eV": {"zero-point": -0.25, "spin–orbit": 0.0}}, {"ion pair": "e⁻ + SiMe3(iBu) → SiMe2(iBu)⁺ + CH3⁻ + e⁻", "eV": {"ωB97M-V": 9.73, "PBE0-D3(BJ)": 9.78, "r²SCAN-D4": 9.73, "B2GP-PLYP-D3(BJ)": 9.79, "CCSD(T)": 9.86}, "agreement": "They agree on its sign, and span 0.13 eV (1% of ωB97M-V's).", "of_which_eV": {"zero-point": -0.25, "spin–orbit": 0.0}}]}, {"parts": [{"species": "SiMe3", "name": "trimethylsilyl radical", "spins": {"SiMe3": "doublet", "SiMe3⁺": "singlet", "SiMe3⁻": "singlet"}, "in_ωB97M-V_eV": {"adiabatic ionisation energy": 6.05, "adiabatic electron affinity": 0.92}}, {"species": "iBu", "name": "isobutyl radical", "spins": {"iBu": "doublet", "iBu⁺": "singlet", "iBu⁻": "singlet"}, "in_ωB97M-V_eV": {"adiabatic ionisation energy, to iBu⁺ (rearranged)": 6.35, "adiabatic electron affinity": 0.07}, "notes": ["iBu⁺ has 1 stretched or broken C–H bond (2.02 Å) and 1 new C–H contact at a bonding distance (1.12 Å)."]}], "thresholds": [{"bond dissociation energy at 0 K": "SiMe3(iBu) → SiMe3 + iBu", "eV": {"ωB97M-V": 3.87, "PBE0-D3(BJ)": 3.61, "r²SCAN-D4": 3.43, "B2GP-PLYP-D3(BJ)": 3.72, "CCSD(T)": 3.81}, "agreement": "They agree on its sign, and span 0.44 eV (11% of ωB97M-V's).", "of_which_eV": {"zero-point": -0.19, "spin–orbit": 0.0}}, {"dissociative ionisation": "e⁻ + SiMe3(iBu) → SiMe3⁺ + iBu + 2 e⁻", "eV": {"ωB97M-V": 9.92, "PBE0-D3(BJ)": 9.84, "r²SCAN-D4": 9.73, "B2GP-PLYP-D3(BJ)": 9.88, "CCSD(T)": 10.07}, "agreement": "They agree on its sign, and span 0.34 eV (3% of ωB97M-V's).", "of_which_eV": {"zero-point": -0.21, "spin–orbit": 0.0}, "dissociation_energy_of_SiMe3(iBu)⁺_into_these_in_ωB97M-V_eV": 1.19}, {"dissociative ionisation": "e⁻ + SiMe3(iBu) → SiMe3 + iBu⁺ (rearranged) + 2 e⁻", "eV": {"ωB97M-V": 10.23, "PBE0-D3(BJ)": 10.04, "r²SCAN-D4": 9.9, "B2GP-PLYP-D3(BJ)": 10.18, "CCSD(T)": 10.4}, "agreement": "They agree on its sign, and span 0.50 eV (5% of ωB97M-V's).", "of_which_eV": {"zero-point": -0.19, "spin–orbit": 0.0}, "dissociation_energy_of_SiMe3(iBu)⁺_into_these_in_ωB97M-V_eV": 1.49}, {"dissociative attachment": "e⁻ + SiMe3(iBu) → SiMe3⁻ + iBu", "eV": {"ωB97M-V": 2.95, "PBE0-D3(BJ)": 2.89, "r²SCAN-D4": 2.75, "B2GP-PLYP-D3(BJ)": 2.94, "CCSD(T)": 2.9}, "agreement": "They agree on its sign, and span 0.20 eV (7% of ωB97M-V's).", "of_which_eV": {"zero-point": -0.25, "spin–orbit": 0.0}}, {"dissociative attachment": "e⁻ + SiMe3(iBu) → SiMe3 + iBu⁻", "eV": {"ωB97M-V": 3.81, "PBE0-D3(BJ)": 3.67, "r²SCAN-D4": 3.52, "B2GP-PLYP-D3(BJ)": 3.73, "CCSD(T)": 3.71}, "agreement": "They agree on its sign, and span 0.29 eV (8% of ωB97M-V's).", "of_which_eV": {"zero-point": -0.24, "spin–orbit": 0.0}}, {"ion pair": "e⁻ + SiMe3(iBu) → SiMe3⁻ + iBu⁺ (rearranged) + e⁻", "eV": {"ωB97M-V": 9.3, "PBE0-D3(BJ)": 9.33, "r²SCAN-D4": 9.22, "B2GP-PLYP-D3(BJ)": 9.41, "CCSD(T)": 9.48}, "agreement": "They agree on its sign, and span 0.26 eV (3% of ωB97M-V's).", "of_which_eV": {"zero-point": -0.24, "spin–orbit": 0.0}}]}], "notes": ["In ωB97M-V the lowest dissociative ionisation here is e⁻ + SiMe3(iBu) → SiMe2(iBu)⁺ + CH3 + 2 e⁻, at 9.78 eV. It's the lowest in the other methods too.", "In ωB97M-V the lowest dissociative attachment here is e⁻ + SiMe3(iBu) → SiMe3⁻ + iBu, at 2.95 eV. Another is lower in CCSD(T)."]}, "structures": [{"species": "SiMe3(iBu)", "spin": "singlet", "in_ωB97X-D3(BJ)": {"parts": [{"part": "Si", "count": 1, "Hirshfeld_charge_e": 0.38}, {"part": "Me", "count": 3, "distances_Å": {"Si–C": 1.876}, "Hirshfeld_charge_e": -0.1}, {"part": "iBu", "count": 1, "distances_Å": {"Si–C": 1.885}, "Hirshfeld_charge_e": -0.08}], "angles_degrees": {"C–Si–C": [108, 109, 110, 112]}, "zero_point_energy_eV": 6.383, "atoms_Å": "Si 0.000 0.000 0.000; C -0.023 -0.144 1.871; H 0.943 0.158 2.306; H -0.804 0.501 2.307; H -0.228 -1.179 2.188; C 0.438 1.772 -0.437; H -0.327 2.467 -0.054; H 1.401 2.051 0.021; H 0.523 1.933 -1.522; C 1.297 -1.166 -0.691; H 2.289 -0.937 -0.269; H 1.374 -1.091 -1.787; H 1.060 -2.213 -0.441; C -3.249 -1.425 -2.408; C -1.821 -0.967 -2.090; C -1.365 0.099 -3.090; C -1.708 -0.485 -0.633; H -3.580 -2.213 -1.713; H -3.955 -0.582 -2.317; H -3.328 -1.821 -3.434; H -1.156 -1.843 -2.208; H -1.504 -0.243 -4.128; H -1.945 1.029 -2.961; H -0.300 0.350 -2.963; H -2.075 -1.283 0.036; H -2.393 0.370 -0.474"}}, {"species": "SiMe3(iBu)⁺", "spin": "doublet", "⟨S²⟩_in_ωB97M-V": 0.75, "starts_relaxed": {"by the learned potential": 28, "by DFT": 3}, "in_ωB97X-D3(BJ)": {"parts": [{"part": "Si", "count": 1, "Hirshfeld_charge_e": 0.5, "Hirshfeld_spin": 0.18}, {"part": "Me", "count": 3, "distances_Å": {"Si–C": 1.843}, "Hirshfeld_charge_e": 0.02, "Hirshfeld_spin": 0.04}, {"part": "iBu", "count": 1, "distances_Å": {"Si–C": 2.197}, "Hirshfeld_charge_e": 0.42, "Hirshfeld_spin": 0.7}], "angles_degrees": {"C–Si–C": [99, 102, 103, 115, 116, 118]}, "zero_point_energy_eV": 6.323, "atoms_Å": "Si 0.000 0.000 0.000; C -0.291 -0.230 1.805; H 0.624 0.098 2.332; H -1.123 0.387 2.176; H -0.470 -1.282 2.073; C 0.179 1.753 -0.536; H -0.607 2.394 -0.110; H 1.146 2.107 -0.134; H 0.205 1.883 -1.626; C 1.083 -1.252 -0.809; H 2.098 -1.110 -0.396; H 1.145 -1.127 -1.898; H 0.773 -2.281 -0.573; C -3.462 -1.458 -2.421; C -1.985 -1.005 -2.166; C -1.561 0.056 -3.181; C -1.989 -0.562 -0.746; H -3.784 -2.240 -1.719; H -4.153 -0.605 -2.352; H -3.508 -1.866 -3.443; H -1.360 -1.907 -2.269; H -1.748 -0.303 -4.203; H -2.129 0.990 -3.042; H -0.488 0.286 -3.108; H -2.145 -1.335 0.021; H -2.448 0.412 -0.511"}}], "run_times": ["ωB97X-D3(BJ) relaxations of a neutral species, with its vibrations, and its single points in four functionals and with spin–orbit coupling, and its ions at that structure, its Hartree–Fock orbitals and its dipole in small fields, in PySCF, 2 runs (22 to 26 atoms): 1,011 to 1,249 s each on 8 vCPUs (AMD EPYC).", "CCSD(T) in a quadruple-zeta basis, in PySCF, 3 runs (26 atoms): 1,031 to 7,713 s each on 32 vCPUs (AMD EPYC, Intel Xeon).", "search over the ions' shapes, conformers and spins, with the learned potential OrbMol-v2, 5 runs (4 to 26 atoms): 24 to 224 s each on 4 vCPUs (AMD EPYC).", "ωB97X-D3(BJ) relaxations of a cation, with its vibrations, and its single points in four functionals and with spin–orbit coupling, in PySCF, 2 runs (22 to 26 atoms): 742 to 1,342 s each on 8 vCPUs (AMD EPYC).", "ωB97X-D3(BJ) relaxations of an anion, in PySCF (26 atoms): 552 s on 8 vCPUs (AMD EPYC).", "search over shapes, conformers and spins, with the learned potential OrbMol-v2 (22 atoms): 61 s on 4 vCPUs (AMD EPYC).", "CCSD(T) in a quadruple-zeta basis, in PySCF, 6 runs (22 atoms): 622 to 5,246 s each on 16 vCPUs (AMD EPYC, Intel Xeon).", "ωB97X-D3(BJ) relaxations of an anion, with its vibrations, and its single points in four functionals and with spin–orbit coupling, in PySCF (22 atoms): 774 s on 8 vCPUs (AMD EPYC).", "ωB97X-D3(BJ) relaxations of a cation, with its vibrations, and its single points in four functionals and with spin–orbit coupling, in PySCF, 4 runs (4 to 22 atoms): 17 to 497 s each on 4 vCPUs (AMD EPYC).", "ωB97X-D3(BJ) relaxations of a neutral species, with its vibrations, and its single points in four functionals and with spin–orbit coupling, and its ions at that structure, its Hartree–Fock orbitals and its dipole in small fields, in PySCF, 3 runs (4 to 13 atoms): 35 to 498 s each on 4 vCPUs (AMD EPYC).", "CCSD(T) in a quadruple-zeta basis, in PySCF, 3 runs (4 atoms): 9 to 14 s each on 4 vCPUs (AMD EPYC).", "ωB97X-D3(BJ) relaxations of an anion, with its vibrations, and its single points in four functionals and with spin–orbit coupling, in PySCF, 3 runs (4 to 13 atoms): 29 to 260 s each on 4 vCPUs (AMD EPYC).", "CCSD(T) in a quadruple-zeta basis, in PySCF, 6 runs (13 atoms): 42 to 508 s each on 8 vCPUs (AMD EPYC, Intel Xeon)."]}